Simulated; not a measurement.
{"formula": "MgIr4Zn2Ge", "space_group": "P4/mmm", "property": "electric field gradients and quadrupole couplings", "method": {"name": "r²SCAN", "program": "dft", "known_error": "These runs use's own PAW data, which differ from the ground state's."}, "notes": ["The gradients are for atoms at rest. Vzz is the tensor's principal value of largest size. A coupling is the size of eQVzz/h, for the isotope's tabulated quadrupole moment Q (Stone, IAEA, INDC(NDS)-0833, 2021). A site's number counts its element's sites in the structure's order.", "Spin–orbit coupling is left out, which can move the gradients at and beside Ir. In our tests it moved some heavy elements' by next to nothing, and Bi's in Bi₂Se₃ by over half."], "caution": "Some of these results are doubtful; see the notes after them.", "structure": {"cell": {"a": 4.269, "c": 6.068}, "sites": [["Mg", "1a", 0, 0, 0], ["Ir", "4i", 0, 0.5, 0.26], ["Zn", "1b", 0, 0, 0.5], ["Zn", "1c", 0.5, 0.5, 0], ["Ge", "1d", 0.5, 0.5, 0.5]], "relaxed_in": "r²SCAN", "starting_structure": "a calculated one from the Open Quantum Materials Database"}, "values": {"sites": {"Mg": {"Vzz_1e21_V_per_m2": -0.16, "asymmetry": 0.0, "isotope": "25Mg", "quadrupole_coupling_size_MHz": 0.761, "highest_NQR_line_MHz": 0.228}, "Ir": {"Vzz_1e21_V_per_m2": -4.47, "asymmetry": 0.86, "Vzz_axis": "at right angles to c", "isotope": "191Ir", "quadrupole_coupling_size_MHz": 88.2, "highest_NQR_line_MHz": 49.2}, "Zn1": {"Vzz_1e21_V_per_m2": -2.61, "asymmetry": 0.0, "isotope": "67Zn", "quadrupole_coupling_size_MHz": 7.69, "highest_NQR_line_MHz": 2.31}, "Zn2": {"Vzz_1e21_V_per_m2": 2.82, "asymmetry": 0.0, "isotope": "67Zn", "quadrupole_coupling_size_MHz": 8.31, "highest_NQR_line_MHz": 2.49}, "Ge": {"Vzz_1e21_V_per_m2": 0.75, "asymmetry": 0.0, "isotope": "73Ge", "quadrupole_coupling_size_MHz": 3.54, "highest_NQR_line_MHz": 0.591}}}, "ground_state": {"method": "r²SCAN", "program": "dft", "energy_above_hull_meV_per_atom": 5, "magnetic_order": "none"}, "notes_on_the_results": {"notes": ["At Ir, a coarser mesh of k-points changes the gradient by 14%.", "By Löwdin's projections in the DFT code, Ir's d orbitals hold 8.39 electrons, and dxy + dx²−y² − (dxz + dyz)/2 − dz² is −0.10, with z along the axis of Vzz. These counts move charge from anions to cations, so they compare only between sites with like neighbours, and to about 0.03 electron. A positive imbalance makes Vzz more positive, but uneven p orbitals, which aren't counted, often outweigh it.", "The gradient at Ir is less sure than the known error says.", "At Mg, Zn1, Zn2 and Ge, a coarser mesh of k-points may change the gradient by up to a quarter, or by 0.04 × 10²¹ V/m² where it is small.", "Where the asymmetry is near 1, Vzz's sign and axis say little."]}, "run_times": {"this_property": ["r²SCAN single point with electric field gradients (8 atoms, 3,528 k-points): 53 s on 4 vCPUs (Intel Xeon).", "r²SCAN single point with electric field gradients on a coarser k-mesh as a check (8 atoms, 1,694 k-points): 60 s on 4 vCPUs (Intel Xeon).", "r²SCAN single point (8 atoms, 768 k-points): 21 s on 4 vCPUs (AMD EPYC).", "Together these used 8.9 vCPU-minutes."]}}